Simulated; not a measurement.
{"formula": "MgIrPd2B", "space_group": "P4/mmm", "property": "Mössbauer parameters", "of": {"nucleus": "193Ir"}, "method": {"name": "r²SCAN", "program": "dft", "known_error": "These runs use's own PAW data, which differ from the ground state's."}, "notes": ["Spin–orbit coupling is left out, which can move the gradients at and beside Ir. In our tests it moved some heavy elements' by next to nothing, and Bi's in Bi₂Se₃ by over half."], "values": {"sites": {"Ir": {"isomer_shift_mm_per_s": -0.76, "quadrupole_splitting_mm_per_s": -3.51, "Vzz_1e21_V_per_m2": -22.7, "asymmetry": 0, "Vzz_axis": "along c (towards a neighbouring B)"}}}, "structure": {"cell": {"a": 4.161, "c": 4.065}, "sites": [["Mg", "1a", 0, 0, 0], ["Ir", "1c", 0.5, 0.5, 0], ["Pd", "2e", 0, 0.5, 0.5], ["B", "1d", 0.5, 0.5, 0.5]], "relaxed_in": "r²SCAN", "starting_structure": "a calculated one from the Alexandria database"}, "ground_state": {"method": "r²SCAN", "program": "dft", "energy_above_hull_meV_per_atom": 97, "magnetic_order": "none"}, "notes_on_the_results": {"notes": ["The parameters are for atoms at rest. Velocities are for the γ ray of 73 keV. The splitting has the sign of eQVzz, for the ground level's tabulated quadrupole moment Q of +751 mb (Stone, IAEA, INDC(NDS)-0833, 2021).", "By Löwdin's projections in the DFT code, Ir's d orbitals hold 8.21 electrons, and dxy + dx²−y² − (dxz + dyz)/2 − dz² is +0.49, with z along the axis of Vzz. These counts move charge from anions to cations, so they compare only between sites with like neighbours, and to about 0.03 electron. A positive imbalance makes Vzz more positive, but uneven p orbitals, which aren't counted, often outweigh it.", "The isomer shift is against Ir metal, from the density at the nucleus by a straight line that is fitted to the measured shifts of 7 sites. So few sites make the known error itself unsure, and five of them are complex ions, which we calculated in salts of our own choice."]}, "run_times": {"this_property": ["r²SCAN single point with electric field gradients (5 atoms, 5,488 k-points): 25 s on 4 vCPUs (Intel Xeon).", "r²SCAN single point with electric field gradients on a coarser k-mesh as a check (5 atoms, 2,560 k-points): 28 s on 4 vCPUs (Intel Xeon).", "r²SCAN single point (5 atoms, 1,152 k-points): 7 s on 4 vCPUs (AMD EPYC).", "Together these used 4.0 vCPU-minutes."]}}